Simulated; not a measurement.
{"formula": "Na2Mg(CO3)2", "space_group": "R-3", "property": "relaxed structure and ground state", "method": {"name": "optB86b-vdW", "program": "VASP 6.6.1", "in_general": "The crystal is relaxed with density functional theory in VASP, a plane-wave PAW code, using optB86b-vdW, a nonlocal van der Waals functional, with spin. DFT starts from a learned potential's guess (PET-MAD or PET-OMat) where that lies near the starting structure, and from the starting structure too where the guess goes far. A few collinear magnetic orders are tried wherever a moment survives, and the relaxation keeps the starting symmetry unless such an order lowers it. All this is at 0 K, for perfectly ordered crystals, without zero-point energy, spin–orbit coupling or a Hubbard U. VASP gives the energies, forces and stresses, and our own optimiser moves the atoms and the cell, with the stress corrected for the finite cutoff."}, "structure": {"cell": {"a": 4.954, "c": 16.299}, "sites": [["Na", "6c", 0, 0, 0.1977], ["Mg", "3a", 0, 0, 0], ["C", "6c", 0, 0, 0.4096], ["O", "18f", 0.0433, 0.448, 0.2557]], "relaxed_in": "optB86b-vdW", "starting_structure": "a measured one from the Crystallography Open Database", "before_relaxation": {"space_group": "R-3", "cell": {"a": 4.942, "c": 16.406}, "sites": [["Na", "6c", 0, 0, 0.196], ["Mg", "3a", 0, 0, 0], ["C", "6c", 0, 0, 0.41], ["O", "18f", 0.0403, 0.4657, 0.2567]]}}, "values": {"volume_Å3_per_atom": 10.5, "density_g_per_cm3": 2.74, "formation_energy_eV_per_atom": -2.011, "band_gap_eV": 4.52, "least_direct_gap_eV": 4.68, "magnetic_order": "none"}, "measured": ["Measured at an unlisted temperature: a = 4.942 Å and c = 16.406 Å (American Mineralogist 58, 211, 1973; COD 9000298). The relaxed volume is 0.2% smaller. In the measured cell, the relaxed fractional coordinates put every atom within 0.10 Å of its measured place."], "notes_on_the_results": {"notes": ["Relaxed Na₂Mg(CO₃)₂: space group R-3, 11 atoms in the primitive cell, 10.50 Å³ per atom, 2.74 g/cm³", "Neighbours: Na has 6 O (3 at 2.32 and 3 at 2.56 Å) [3 more O at 3.00 Å]. Mg has 6 O at 2.08 Å [MgO₆ octahedron, angles 87 to 93°]. C has 3 O at 1.30 Å. O has 1 C at 1.30 Å, 1 Mg at 2.08 Å and 2 Na at 2.32 and 2.56 Å. The shortest Na–Na distance is 3.03 Å and Na–Mg 3.22 Å.", "Formation energy: −2.011 eV per atom, from bcc Na (space group Im-3m), hcp Mg (space group P6_3/mmc), graphite (space group P6_3/mmc) and O₂ molecules.", "Magnetism: no moments survive from a start with parallel spins.", "Band gap (optB86b-vdW): 4.52 eV, indirect, from the zone-boundary point k = (0.5, 0, 0.5) to Γ. The least direct gap is 4.68 eV, at Γ. Here k is in the reciprocal axes of the conventional cell."]}, "run_times": {"this_calculation": ["VASP, optB86b-vdW single point, 2 runs (11 atoms): 27 s (50 k-points, spin-polarised, light settings) and 53 s (196 k-points) on 16 vCPUs (AMD EPYC).", "The learned potential PET-OMat, finite-difference Hessian to precondition DFT's relaxation (11 atoms): 8 s on 4 vCPUs (Intel Xeon).", "VASP, optB86b-vdW relaxation (11 atoms, 50 k-points, 3 steps): 51 s on 16 vCPUs (AMD EPYC).", "VASP, optB86b-vdW single point with band energies (11 atoms, 81 k-points, bands at 170 k-points): 93 s on 16 vCPUs (AMD EPYC).", "Together these used 60 vCPU-minutes."]}}